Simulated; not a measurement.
{"property": "adsorption energy", "adsorbate": "Ru(EtCp)(dmpd)", "adsorbate_name": "(2,4-dimethylpentadienyl)(ethylcyclopentadienyl)ruthenium", "adsorbate_formula": "C14H20Ru", "surface": "Ru(0001), with a full layer of H in fcc hollows", "series": ["Adsorption of compounds of Ru on Ru(0001), with a full layer of H in fcc hollows, changing the ligands", "Adsorption of Ru(EtCp)(dmpd) on Ru(0001), changing how the surface is ended"], "definition": "The energy of the slab with one adsorbate, less those of the relaxed clean slab and the free adsorbate, so that a negative one means binding. It has no zero-point, thermal or spin–orbit term.", "method": "Plane-wave PAW DFT, with a dipole correction and Gaussian smearing of 0.2 eV, extrapolated to none. r²SCAN+rVV10 relaxed the slabs at a cutoff of 570 eV with a shifted 2×2 mesh, and their energies are single points with a shifted 3×3 mesh. rev-vdW-DF2 and vdW-DF2 each relaxed the lowest structure and its references again, with no search of its own (so a looser form may be lower in it) and with the slab scaled to its own lattice, at 510 eV (570 for vdW-DF2). The free adsorbate is in a box, at Γ with 0.01 eV of smearing, relaxed from a conformer that the learned potential OrbMol chose. The DFT code's cutoffs are the middle of a smooth edge, and its single points have its search for lower electronic states. The slab's runs have no spin, and that with the adsorbate was tested for a magnetic state.", "slab": "The slab was cut from the bulk crystal, with 4 atomic layers. The lowest 2 are held at the bulk's places. Its cell has 64 Ru and 16 H, and one adsorbate on one side, which is 0.99 per nm².", "search": "The learned potential PET-MAD with D3 and another learned potential proposed poses from 240 starts and 48 further moves. DFT took a few steps in 14 trials, and went on to relax 5. The search was for the whole molecule, and didn't look for its reactions, whose products may lie much lower. A further search with PET-MAD, from 80 more starts, let the molecule's ligands slip on its metal, and DFT's trials include its best whole poses. Starts were put in contact, so a barrier may lie between the gas and a structure here.", "known_errors": "This sort of face wasn't checked against measurements. On others r²SCAN+rVV10 mostly bound small adsorbates too strongly, with mean errors of 23% for atoms, radicals and CO on bare metals, 31% for other molecules there and 41% on bare conducting compounds. Against the RPA on its own structures, on Cu, Ru, Mo and TiN, r²SCAN+rVV10 bound molecules more strongly by 0.42 eV on average (44%, in 38 cases), and atoms and radicals by 0.45 eV (12%, in 17). rev-vdW-DF2 did so by 21% and 13%. In 70 random cases, two searches that were at least as thorough as this one differed by over 0.05 eV in five (by up to 1.2 eV, or about 50%), and in a sixth only one of them found a minimum with the molecule whole. So a lower structure is missed in a few per cent or more. In 25 cases, 1.3 to 2 times the area moved the energy by 0.02 eV on average (1%), and 0.19 at most. On ten metallic faces two more held layers moved CO's and O's energies by 0.06 eV on average (2%), and by 0.13 at most.", "adsorption_energy_eV": {"r²SCAN+rVV10": -0.98, "rev-vdW-DF2": -0.82, "vdW-DF2": -0.84}, "agreement": "The 3 functionals agree on the sign. They span 0.16 eV, or 16% of r²SCAN+rVV10's value.", "log10_of_the_desorption_rate_per_s": {"about": "Only an estimate, which takes the binding energy for the barrier. Its prefactor of 1e16 per second is assumed, and could be off by two or three powers of ten. Each 0.1 eV of error in the energy is about another, and r²SCAN+rVV10 mostly binds too strongly, so the true rate is probably higher, and may lie outside the range. A reaction may come first.", "150 °C": {"r²SCAN+rVV10": 4, "range_over_the_functionals": [4, 6]}, "300 °C": {"r²SCAN+rVV10": 7, "range_over_the_functionals": [7, 9]}}, "in_r²SCAN+rVV10": {"geometry": {"about": "A bond here is a distance within 0.4 Å of the sum of two covalent radii, or 0.3 Å with H.", "binding": "No atom of it is within bonding distance of the surface, and it has no ordinary hydrogen bond.", "pair_that_comes_nearest_to_a_bond_ang": {"adsorbate H to surface Ru": 2.92}, "height_of_its_lowest_C_over_the_outermost_Ru_ang": 3.7, "its_most_changed_bonds_free_and_adsorbed_ang": {"Ru–C": [[2.242, 2.217], [2.208, 2.233], [2.176, 2.192], [2.155, 2.167]]}, "largest_move_in_the_slab_but_for_H_ang": {"Ru": 0.0}, "shortest_distance_to_its_periodic_images_ang": 2.6}, "parts_of_the_energy_eV": {"straining_the_slab": 0.0, "straining_the_adsorbate": 0.03, "between_its_periodic_images_without_the_slab": -0.07, "joining_the_two_in_those_shapes": -0.94}, "rVV10's_term_within_the_whole_eV": -0.77, "bader_charges_e": {"net_on_the_adsorbate's_atoms": 0.07}, "dipole_of_the_free_adsorbate_debye": 1.55, "work_function_clean_and_covered_eV": [5.08, 4.1], "d_band_centre_of_the_clean_site_from_the_fermi_level_eV": {"Ru": -1.82}, "other_relaxed_structures": [{"binding": "No atom of it is within bonding distance of the surface, and it has no ordinary hydrogen bond.", "energy_from_the_same_zero_eV": -0.95}, {"binding": "No atom of it is within bonding distance of the surface, and it has no ordinary hydrogen bond.", "energy_from_the_same_zero_eV": -0.92}, {"binding": "It has become C14H21Ru (with H from the slab, with no bond to the surface). Within the adsorbate 1 Ru–H bond formed. Within the slab 3 Ru–H bonds opened.", "energy_from_the_same_zero_eV": -0.28}], "structure": {"about": "In Å, from the slab's nearest atom, with z along the outward normal.", "cell_ang": [[10.788, 0.0, 0.0], [-5.394, 9.343, 0.0], [0.0, 0.0, 31.0]], "adsorbate": ["Ru -0.30 -1.47 3.74", "C 0.97 0.10 2.90", "C 1.82 -0.81 3.62", "C 2.97 -1.58 3.05", "C 4.23 -0.73 2.97", "C 1.43 -0.76 4.99", "C 0.35 0.16 5.12", "C 0.06 0.69 3.83", "H 1.05 0.32 1.85", "H 3.15 -2.47 3.65", "H 2.70 -1.93 2.04", "H 4.53 -0.37 3.96", "H 4.07 0.15 2.34", "H 5.07 -1.30 2.55", "H 1.87 -1.34 5.79", "H -0.17 0.40 6.04", "H -0.70 1.41 3.59", "C -0.16 -3.36 2.68", "C -0.47 -3.61 4.05", "C 0.46 -4.44 4.90", "C -1.58 -2.97 4.69", "C -2.37 -1.92 4.15", "C -3.24 -1.14 5.10", "C -2.25 -1.51 2.79", "H 0.82 -3.71 2.35", "H -0.91 -3.43 1.91", "H 1.48 -4.36 4.54", "H 0.17 -5.49 4.84", "H 0.43 -4.13 5.95", "H -1.66 -3.14 5.76", "H -2.85 -1.16 6.13", "H -4.25 -1.55 5.11", "H -3.31 -0.10 4.78", "H -2.27 -2.22 1.98", "H -2.72 -0.56 2.54"], "nearest_atoms_of_the_slab": ["H 0.00 0.00 0.00", "H -1.33 -2.33 -0.01", "H 0.02 -4.68 0.01", "H 1.36 -2.34 0.02", "H 4.06 -2.34 0.01", "H 2.71 0.00 0.01", "H -2.68 0.01 0.01", "H -4.04 -2.34 0.02", "H 5.41 0.00 0.01", "H 1.36 2.33 0.02", "H -2.69 -4.67 0.02", "Ru 1.36 0.78 -1.02", "Ru -1.34 -3.89 -1.02", "Ru 2.71 -1.56 -1.02", "Ru -2.69 -1.56 -1.02", "H 2.71 -4.67 0.02", "H 4.06 2.34 0.02", "Ru 4.06 0.78 -1.02", "Ru 1.36 -3.89 -1.02", "Ru 0.01 -1.56 -1.02", "Ru 5.41 -1.56 -1.02", "H -1.33 2.33 0.02", "Ru -1.34 0.78 -1.02", "Ru -4.03 -3.89 -1.02", "Ru 4.06 -3.89 -1.02"]}}, "as_the_other_functionals_relaxed_it": {"rev-vdW-DF2": {"lattice_longer_by_percent": 0.5, "distance_from_its_H_to_Ru_ang": 2.87}, "vdW-DF2": {"lattice_longer_by_percent": 3.6, "distance_from_its_H_to_Ru_ang": 3.02}}, "orbital_levels_from_the_vacuum_eV": {"about": "An empty level within 1.2 eV of the vacuum is left out.", "r²SCAN+rVV10": {"free_adsorbate": {"highest_filled": -4.58}}}, "runs_below": "They are those on the slab with its adsorbate, and any that ran out of memory. The references' had like inputs, and are left out with their warnings. The first steps were stopped after six on purpose, which the DFT code can call a failure.", "run_times": ["run in the DFT code that needed more memory: 68 s on 8 vCPUs (AMD EPYC).", "relaxations with a learned potential, and not DFT (115 atoms): 40 s on one shared H100.", "search for poses with the learned potential PET-MAD-S 1.6.0 and D3, 2 runs (115 atoms): 1,041 to 1,459 s each on 16 vCPUs (AMD EPYC, Intel Xeon).", "r²SCAN+rVV10 first steps from several poses in the DFT code, 4 runs (115 atoms): 676 to 2,674 s each on 8 vCPUs (AMD EPYC, Intel Xeon).", "r²SCAN+rVV10 relaxation, 6 runs (115 atoms): 369 to 1,825 s each on 8 vCPUs (AMD EPYC, Intel Xeon).", "r²SCAN+rVV10 single point (115 atoms): 1,207 s on 16 vCPUs (Intel Xeon).", "r²SCAN+rVV10 single point, 4 runs (115 atoms): 542 to 771 s each on 8 vCPUs (AMD EPYC, Intel Xeon).", "rev-vdW-DF2 relaxation (115 atoms): 365 s on 8 vCPUs (AMD EPYC).", "rev-vdW-DF2 single point (115 atoms): 67 s on 16 vCPUs (AMD EPYC).", "vdW-DF2 relaxation (115 atoms): 679 s on 8 vCPUs (AMD EPYC).", "vdW-DF2 single point (115 atoms): 113 s on 16 vCPUs (AMD EPYC)."]}